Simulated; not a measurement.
{"formula": "PdPtTe4", "space_group": "P2/m", "property": "electric field gradients and quadrupole couplings", "method": {"name": "r²SCAN+rVV10", "program": "our DFT code", "known_error": "These runs use's own PAW data, which differ from the ground state's."}, "notes": ["The gradients are for atoms at rest. Vzz is the tensor's principal value of largest size. A coupling is the size of eQVzz/h, for the isotope's tabulated quadrupole moment Q (Stone, IAEA, INDC(NDS)-0833, 2021). A site's number counts its element's sites in the structure's order.", "Spin–orbit coupling is left out, which can move the gradients at and beside Pt and Te. In our tests it moved some heavy elements' by next to nothing, and Bi's in Bi₂Se₃ by over half.", "We haven't compared a gradient at Pt with measurement, so the known error doesn't cover it."], "caution": "Some of these results are doubtful; see the notes after them.", "structure": {"cell": {"a": 5.217, "b": 4.045, "c": 7.021, "beta": 90.24}, "sites": [["Pd", "1a", 0, 0, 0], ["Pt", "1f", 0, 0.5, 0.5], ["Te", "2m", 0.2665, 0, 0.3395], ["Te", "2n", 0.2575, 0.5, 0.8327]], "relaxed_in": "r²SCAN+rVV10", "starting_structure": "a calculated one from the Alexandria database"}, "values": {"sites": {"Pd": {"Vzz_1e21_V_per_m2": 1.96, "asymmetry": 0.17, "isotope": "105Pd", "quadrupole_coupling_size_MHz": 31.3, "highest_NQR_line_MHz": 9.32}, "Pt": {"Vzz_1e21_V_per_m2": 6.87, "asymmetry": 0.0, "Vzz_axis": "at 67° to its shortest bond (to Te)"}, "Te1": {"Vzz_1e21_V_per_m2": -6.7, "asymmetry": 0.87}, "Te2": {"Vzz_1e21_V_per_m2": -8.07, "asymmetry": 0.58}}}, "ground_state": {"method": "r²SCAN+rVV10", "program": "our DFT code", "energy_above_hull_meV_per_atom": 1, "magnetic_order": "none"}, "notes_on_the_results": {"notes": ["By Löwdin's projections in our DFT code, Pt's d orbitals hold 8.93 electrons, and dxy + dx²−y² − (dxz + dyz)/2 − dz² is −0.04, with z along the axis of Vzz. These counts move charge from anions to cations, so they compare only between sites with like neighbours, and to about 0.03 electron. A positive imbalance makes Vzz more positive, but uneven p orbitals, which aren't counted, often outweigh it.", "The gradient at Pd and Pt is what is left of large parts that cancel. In our repeats of gradients over 0.3 × 10²¹ V/m² that passed our other checks, our DFT code's and VASP's sizes differed by over a quarter at 3 of 36 sites of Pd.", "At Pd, Te1 and Te2, a coarser mesh of k-points may change the gradient by up to a quarter, or by 0.04 × 10²¹ V/m² where it is small.", "Where the asymmetry is near 1, Vzz's sign and axis say little."]}, "run_times": {"this_property": ["Our DFT code, r²SCAN+rVV10 single point with electric field gradients (6 atoms, 2,640 k-points): 34 s on 16 vCPUs (Intel Xeon).", "Our DFT code, r²SCAN+rVV10 single point with electric field gradients on a coarser k-mesh as a check (6 atoms, 1,300 k-points): 1.8 min on 4 vCPUs (Intel Xeon).", "Our DFT code, r²SCAN+rVV10 single point (6 atoms, 600 k-points): 14 s on 16 vCPUs (AMD EPYC).", "Together these used 20 vCPU-minutes."]}}